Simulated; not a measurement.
{"formula": "Li2Ca2BiSb", "space_group": "P-6m2", "property": "spin–orbit splittings at the band edges", "method": {"name": "r²SCAN with spin–orbit coupling", "program": "dft", "known_error": "In our tests on 11 semiconductors with no atom heavier than tellurium, r²SCAN's split-off energies were typically 5% under the measured ones (in Carrier and Wei, arXiv:cond-mat/0403409), while its gaps are usually too narrow, and its spin splittings have had only one test against measurement (Sakano et al., arXiv:1205.3005)."}, "notes": ["The bands, and so the gap, were made self-consistent with spin–orbit coupling, with no atom moved.", "The remaining notes are on the crystal's structure and ground state.", "Without spin–orbit coupling, the gap in r²SCAN+rVV10 of a compound of Pb, Bi or Po can be far wider than the real one, as it is in PbTe and Bi₂Te₃.", "With spin–orbit coupling a gap in r²SCAN+rVV10 is usually too narrow, so it needn't be nearer the real one than the gap without."], "caution": "Some of these results are doubtful; see the notes after them.", "values": {"r²SCAN_gap_without_the_coupling_eV": 0.6, "r²SCAN_gap_with_the_coupling_eV": 0.3, "valence_top_at": "Γ", "conduction_bottom_at": "M", "valence_spin_splitting_meV": 0, "valence_spin_splitting_coefficient_α_eV_Å": "under 0.05", "conduction_spin_splitting_meV": 0, "conduction_spin_splitting_coefficient_α_eV_Å": "under 0.05"}, "structure": {"cell": {"a": 4.721, "c": 7.791}, "sites": [["Li", "1a", 0, 0, 0], ["Li", "1d", "1/3", "2/3", 0.5], ["Ca", "2i", "2/3", "1/3", 0.2471], ["Bi", "1b", 0, 0, 0.5], ["Sb", "1c", "1/3", "2/3", 0]], "relaxed_in": "r²SCAN+rVV10", "starting_structure": "a calculated one from the Open Quantum Materials Database"}, "ground_state": {"method": "r²SCAN+rVV10", "program": "dft", "energy_above_hull_meV_per_atom": 30, "magnetic_order": "none"}, "notes_on_the_results": {"notes": ["In so narrow a gap the coupling may have inverted the bands, which this calculation doesn't check.", "Without the coupling, the valence edge at Γ has three levels within 469 meV. With it, the second pair of levels there lies 308 meV lower than the first, and the third 1.57 eV lower. The closest fit to one threefold level has a split-off energy of 1.37 eV. That doesn't count as a value, since levels so far apart may be unrelated, and fit by chance.", "Without the coupling, the conduction edge isn't a threefold level that lies clear of the other bands, so it gets no split-off energy.", "Spins at the valence edge: the band's two branches lie within 1 meV of each other. Near Γ they have no splitting that is linear in k, or one with a coefficient under 0.05 eV Å.", "Spins at the conduction edge: the band's two branches lie within 1 meV of each other. Near M they have no splitting that is linear in k, or one with a coefficient under 0.05 eV Å."]}, "run_times": {"this_property": ["r²SCAN single point, 2 runs (6 atoms): 4 s (75 k-points) and 9 s (320 k-points) on 4 vCPUs (Intel Xeon).", "r²SCAN single point with band energies, 2 runs (6 atoms, 196 k-points): 8 s (bands at 8 k-points) and 13 s (bands at 90 k-points) on 4 vCPUs (Intel Xeon).", "r²SCAN+SOC single point with band energies (6 atoms, 144 k-points, with a search for the band edges over many further k-points): 16 s on 16 vCPUs (Intel Xeon).", "Together these used 6.5 vCPU-minutes."]}}